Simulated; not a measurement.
{"property": "binding of a point defect to a dislocation", "host": "C", "host_structure": "diamond-cubic", "dislocation": "perfect 60° dislocation", "burgers_vector": "1/2⟨110⟩, 2.52 Å long", "line": "⟨110⟩", "glide_plane": "{111}", "form": "glide set, with a 5/7 ring and its core atoms paired along the line (rings as seen along the line)", "defect": "Si in place of C", "series": ["Substitutes for C, and its vacancy, at the perfect 60° dislocation (glide set) in diamond, by defect", "Si in place of C at the dislocations of diamond, by dislocation", "Substitutional Si at the perfect 60° dislocation (glide set) in diamond-cubic elements, by host"], "definition": "The defect's energy in the perfect crystal less that at its best place found at the core, each over the same cell without it, so that a positive value means attraction. The defect is defined by the atoms added and removed, and may take any shape. The main value has the Fermi level at the middle of each method's own gap, and on each side the charge that HSE06 makes stable there, among those found. The cores' own bands keep their filling.", "cell": "A periodic cell of 576 atoms, 10.1 Å long along the line, has two straight dislocations of opposite sign. Each lies 12 Å from the nearest other, and the cell was strained to cancel its mean stress, except along the line. They were begun undissociated, and the cell is too small for widely split partials. One dislocation takes the defect.", "method": "Plane-wave PAW DFT in our DFT code, at 0 K, with no vibrations or spin–orbit coupling. Every run has a cutoff of 330 eV (the middle of its fade, and below the program's default for many elements) and Gaussian smearing of 0.01 eV. r²SCAN relaxed the structures, at its own lattice. The values in HSE06 and a dielectric-dependent r²SCAN hybrid (17.3% exact exchange, which is 1/ε∞ in r²SCAN) are single points on those. Each supercell's energy follows our DFT code's search for lower electronic states, magnetic ones included. The reference is a perfect supercell of 576 atoms with the same length along the line. Forces are under 0.02 eV/Å, at the k-point (¼, ¼, ¼). Charged cells have Kumagai and Oba's correction, with r²SCAN's static permittivity (a mean of 5.8), and the two cells are aligned by the potential at the atoms farthest from the cores. A charge counts only where our own test finds its carriers bound to the defect, and not spread through the cell or along a core. A carrier that only a hybrid's own relaxation would trap is missed.", "search": "At the core the learned potential PET-MAD made 79 relaxations, from unlike sites and from random leaps. At each charge of the main search another learned potential relaxed 59 starts. DFT relaxed 7 structures: the lowest of those and some sites picked for their strain or bonding, and at other charges its own lowest. The perfect crystal was searched likewise, with 3 in DFT.", "known_errors": "This kind of calculation missed its small check against measurements. In Si, r²SCAN binds neutral O 44% and neutral B 90% more strongly than measured, and neutral Au 53% more weakly, though measurements average over sites. A weaker check of sites, mostly against images of nitride alloys, passed with 9 of 10: in eight cases in GaN, AlN and diamond (four from one experiment) r²SCAN puts the solute on the observed side of the core, as its size alone would, and in GaN it picks the dislocation that gathers more Al, but not the one that gathers more Mg. Binding energies in other hosts, and the charge levels, are unchecked. In 15 repeats, a cell with 1.8 times the atoms changed r²SCAN's binding by 0.025 eV (3%) on average, and by up to 0.08 eV (20%) for a charged dopant in GaAs. In 5, a longer line changed it by 0.016 eV (1%) on average. In 29 random cases, two searches from different seeds, one twice as wide and neither with exchanges of atoms, gave main values within 0.05 eV in 25. For a vacancy and an interstitial in SiC they differed by 0.6 and 0.7 eV (19 and 66%). In 6 cases the energy at some charge differed by over 0.1 eV, so the other charges and the levels are less sure. On 67 bindings in 14 semiconductors, r²SCAN in VASP differed by 0.024 eV (2%) on average, and at most by 0.18 eV (43%), for Cu in InP. That leaves out five in which VASP ended in another spin state, and those in which it gave no value. In 58 tests of r²SCAN, PBEsol and RPBE on small cells, these settings gave forces within 0.5% of those at 600 eV with the default cores.", "charge": {"at_the_core": 0, "in_the_perfect_crystal": 0}, "binding_energy_eV": {"r²SCAN": 4.02, "HSE06": 4.06, "dielectric-dependent r²SCAN hybrid": 4.1}, "agreement": "All find attraction. They span 0.08 eV, or 2% of their mean size.", "by_charge": {"+2": {"r²SCAN at the core": "not calculated", "r²SCAN in the perfect crystal": "leaves holes in a band"}, "0": {"r²SCAN at the core": "4 C at 1.76–1.87 Å, 0.0 μB", "r²SCAN in the perfect crystal": "4 C at 1.72 Å, 0.0 μB", "binding_eV": {"r²SCAN": 4.02, "HSE06": 4.06}}, "−1": {"r²SCAN at the core": "4 C at 1.79–1.89 Å, 1.0 μB", "r²SCAN in the perfect crystal": "not calculated"}, "−2": {"r²SCAN at the core": "not calculated", "r²SCAN in the perfect crystal": "leaves electrons in a band"}}, "charge_levels": {"about": "Transitions between the charges that count, in eV above the perfect crystal's valence edge, so with no shallow, hydrogen-like ones. HSE06 has only the charges that r²SCAN makes stable in or near its gap, at the core or in the crystal. The core's are given only within the window in which the clean core stays neutral, as judged by the clean array's bands and by opening a bond to trap two carriers. Here it's narrowed by a deeper trap, which separate runs found by relaxing a guest's charged form without the guest.", "r²SCAN": {"crystal's_gap": 4.38, "in_the_perfect_crystal": "none found", "window": [0.06, 3.38], "at_the_core": {"0/−1": 2.95}, "binding_eV_with_the_Fermi_level_at_the_window's_ends": [4.02, 4.45]}, "HSE06": {"crystal's_gap": 5.29, "in_the_perfect_crystal": "none found", "window": [0.05, 4.2], "at_the_core": {"0/−1": 3.6}, "binding_eV_with_the_Fermi_level_at_the_window's_ends": [4.06, 4.66]}}, "by_place": {"about": "r²SCAN's binding at each unlike place that it relaxed, with the charge 0 there and in the perfect crystal.", "columns": ["x from the core's middle (Å)", "y", "the clean site's volume (% over the crystal's)", "nearest atoms", "binding (eV)"], "rows": [[-0.4, -1.6, 23.7, "4 C at 1.76–1.87 Å", 4.02], [-0.4, -1.6, 22.0, "4 C at 1.75–1.88 Å", 3.93], [1.1, -1.2, 16.9, "4 C at 1.76–1.87 Å", 2.97], [-5.1, 7.0, -0.2, "4 C at 1.72–1.73 Å", -0.04, "between the dislocations"], [-1.4, 3.0, -11.4, "4 C at 1.68–1.72 Å", -2.06]]}, "structures_in_r²SCAN": {"about": "Of the main states. Atoms are given in Å from the guest, with z along the line, and at the core y normal to {111}. The crystal's nearest neighbours are 1.54 Å apart. A Löwdin charge depends on its basis, and suits only a comparison of the two places.", "clean_core": {"period_ang": 5.03, "in_5.03_ang_of_line": {"rings_of_3_4_5_or_7_atoms": {"5": 5, "7": 6}, "atoms_without_their_four_usual_neighbours": {}}, "shortest_and_longest_bonds_ang": {"C–C": [1.45, 1.84]}, "least_and_greatest_bond_angle_deg": [93, 139]}, "at_the_core": {"ang_from_the_core's_middle": 1.7, "side": "away from the extra half-plane (stretched)", "clean_site's_Voronoi_volume_percent_over_the_crystal's": 23.7, "clean_site's_neighbours": {"C": 4}, "electron's_potential_energy_at_the_clean_site_over_the_far_atoms'_eV": -0.64, "nearest_atoms": "4 C at 1.76–1.87 Å", "ang_off_its_site": 0.1, "host_atoms_that_moved_over_0.3_bonds": 0, "Lowdin_charge_e": 1.15, "moment_added_to_the_cell_muB": 0.0, "atoms": ["Si 0.00 0.00 0.00", "C -1.04 0.46 1.34", "C -1.03 0.50 -1.42", "C -0.01 -1.83 0.05", "C 1.80 0.48 0.20", "C -0.14 -0.06 -2.53", "C -0.12 -0.06 2.57", "C -1.26 1.96 1.18", "C 2.42 -0.15 -1.07", "C 0.75 -2.28 -1.18", "C -2.44 -0.19 1.21", "C 0.74 -2.27 1.35", "C -1.53 -2.30 0.00"]}, "in_the_perfect_crystal": {"nearest_atoms": "4 C at 1.72 Å", "ang_off_its_site": 0.0, "host_atoms_that_moved_over_0.3_bonds": 0, "Lowdin_charge_e": 1.27, "moment_added_to_the_cell_muB": 0.0, "relaxation_volume_from_the_cell's_pressure_ang3": 9.0, "atoms": ["Si 0.00 0.00 0.00", "C 0.81 -0.58 1.40", "C 0.81 -0.58 -1.40", "C -1.62 -0.58 0.00", "C 0.00 1.72 0.00", "C 0.01 -0.01 -2.56", "C 0.01 -0.01 2.56", "C -2.23 -0.01 -1.27", "C -2.23 -0.01 1.27", "C -0.74 2.10 -1.27", "C -0.74 2.10 1.27", "C 1.47 2.10 0.00", "C 2.22 -0.01 -1.29", "C 2.22 -0.01 1.29", "C -1.49 -2.09 0.00", "C 0.75 -2.09 1.29", "C 0.75 -2.09 -1.29"]}}, "run_times": ["r²SCAN relaxation of the host alone in the dipole's cell, with a search for lower electronic states, in our DFT code (576 atoms): 324 s on 8 vCPUs (AMD EPYC).", "a search of a defect's sites and shapes, with the learned potential PET-MAD, 2 runs (576 atoms): 312 to 445 s each on 16 vCPUs (AMD EPYC).", "r²SCAN relaxation of the defect in the dipole's cell, with a search for lower electronic states, in our DFT code, 7 runs (576 atoms): 15 to 27 s each on one H100.", "relaxations with a learned potential, and not DFT, 7 runs (576 atoms): 7 to 21 s each on one shared H100.", "HSE06 single point of the defect in the dipole's cell, with a search for lower electronic states, in our DFT code, 2 runs (576 atoms): 22 s each on one H100.", "HSE06 single point of the host alone in the dipole's cell, with a search for lower electronic states, in our DFT code (576 atoms): 25 s on one H200.", "r²SCAN relaxation of carriers that the clean core traps, in the dipole's cell, with a search for lower electronic states, in our DFT code, 2 runs (576 atoms): 323 to 1,879 s each on 8 vCPUs (AMD EPYC).", "dielectric-dependent r²SCAN hybrid single point of the defect in the dipole's cell, with a search for lower electronic states, in our DFT code (576 atoms): 27 s on one H100.", "dielectric-dependent r²SCAN hybrid single point of the host alone in the dipole's cell, with a search for lower electronic states, in our DFT code (576 atoms): 32 s on one H200.", "r²SCAN relaxation of the host alone in the perfect supercell, with a search for lower electronic states, in our DFT code (576 atoms): 261 s on 8 vCPUs (AMD EPYC).", "r²SCAN relaxation of the defect in the perfect supercell, with a search for lower electronic states, in our DFT code, 3 runs (576 atoms): 13 to 17 s each on one H100.", "HSE06 single point of the defect in the perfect supercell, with a search for lower electronic states, in our DFT code (576 atoms): 23 s on one H100.", "HSE06 single point of the host alone in the perfect supercell, with a search for lower electronic states, in our DFT code (576 atoms): 25 s on one H200.", "dielectric-dependent r²SCAN hybrid single point of the defect in the perfect supercell, with a search for lower electronic states, in our DFT code (576 atoms): 28 s on one H100.", "dielectric-dependent r²SCAN hybrid single point of the host alone in the perfect supercell, with a search for lower electronic states, in our DFT code (576 atoms): 42 s on one H200."]}